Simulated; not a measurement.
{"formula": "CaTi2IrO8", "space_group": "Cmmm", "property": "effective masses", "method": {"name": "r²SCAN without spin–orbit coupling or phonons, as the bare bands' conductivity masses, averaged over each edge's carriers at 300 K", "program": "The DFT code and BoltzTraP2 26.3.1", "known_error": "We have no test on magnets, whose masses depend strongly on the functional."}, "notes": ["A carrier's mass is the harmonic mean over directions.", "The distance to the next band is the least at one k-point, among the states within 0.1 eV of the edge.", "Spin–orbit coupling on its heavy atoms can change the masses markedly.", "The moments are held in their order, which a real crystal may have lost at 300 K. Another order, even of nearly the same energy, can halve or double a heavy mass.", "The remaining notes are on the crystal's structure and ground state.", "The ground state's two gaps alone don't show whether spin–orbit coupling has inverted the bands.", "The magnetic orders were compared without spin–orbit coupling, which is strong on Ir, and can change which is lowest.", "r²SCAN can choose the wrong magnetic order, or give one to a crystal that really has none."], "caution": "Some of these results are doubtful; see the notes after them.", "structure": {"cell": {"a": 6.522, "b": 6.732, "c": 6.237}, "sites": [["Ca", "2a", 0, 0, 0], ["Ti", "4l", 0, 0.5, 0.2387], ["Ir", "2d", 0, 0, 0.5], ["O", "4i", 0, 0.3254, 0], ["O", "4j", 0, 0.2896, 0.5], ["O", "8o", 0.2107, 0, 0.2874]], "relaxed_in": "r²SCAN", "starting_structure": "a calculated one from the Alexandria database"}, "values": {"electron_mass_mₑ": 2.4, "electron_masses_by_direction_mₑ": {"along a": 0.94, "along b": 9.4, "along c": 15}, "electron_density_of_states_mass_mₑ": 5.2, "effective_density_of_conduction_states_at_300_K_per_cm3": 3e+20, "distance_to_the_next_conduction_band_of_its_spin_eV": 0.08, "hole_mass_mₑ": 0.87, "hole_masses_by_direction_mₑ": {"along b": 0.56, "along a": 0.62, "along c": 27}, "hole_density_of_states_mass_mₑ": 3.1, "effective_density_of_valence_states_at_300_K_per_cm3": 1.4e+20, "distance_to_the_next_valence_band_of_its_spin_eV": 0.32}, "ground_state": {"method": "r²SCAN", "program": "dft", "energy_above_hull_meV_per_atom": 105, "magnetic_order": "antiferromagnetic"}, "notes_on_the_results": {"notes": ["The gap of these bands, 0.17 eV, is well under HSE06's, 1.18, but HSE06 can overstate the gaps of such compounds, so either may be the nearer.", "The real crystal may be a metal, without these band edges.", "The magnetic cell is twice as large as the crystal's primitive cell. That folds the bands, so the next band can be the same one, brought from another wavevector.", "The remaining notes are on the crystal's structure and ground state.", "Without a U, the gap in r²SCAN of a compound with moments on an open d shell can be several times too narrow."]}, "run_times": {"this_property": ["r²SCAN single point with band energies, 7 runs (24 atoms, 384 k-points, spin-polarised): from 23 s (bands at 1 k-point) to 76 s (bands at 320 k-points) on 16 vCPUs (AMD EPYC), summing to 6.5 min.", "BoltzTraP2, band interpolation and Boltzmann transport (24 atoms, 8 bands, 764 irreducible k-points): 20 s on 4 vCPUs (AMD EPYC).", "Together these used 1.8 vCPU-hours."]}}